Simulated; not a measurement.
{"formula": "Mg2V2O7", "space_group": "P-1", "property": "electronic permittivity and Born charges", "method": {"name": "HSE06 perturbation theory, with the ions held, on the structure from r²SCAN", "program": "dft", "known_error": "In our tests of HSE06 on 19 crystals without moments, the electronic permittivity was typically 2% from the measured one, and at worst 35% too low."}, "notes": ["The indices and the reflectance, at normal incidence, hold well below the gap and above the vibrations, and the polarisability is by Clausius and Mossotti's relation. A single permittivity is a mean over directions, and the single index and the reflectance follow from the mean electronic permittivity. The principal indices are listed lowest first, and the birefringence is their spread.", "Tensors have x along a and y in the plane of a and b, and a Born tensor is that of the atom at its site's listed position, with a row for each direction of the field. An element's sites are numbered in the structure's order.", "The structure's stability wasn't tested in HSE06.", "The remaining notes are on the crystal's structure and ground state.", "A real form can lie above another if it is made at high pressure or temperature. DFT can also misrank two forms, as r²SCAN puts rutile above anatase, and hcp Co above bcc.", "In our tests on thirteen oxides of pentavalent V, the gap in r²SCAN was from 13% narrower than the measured one to 30% wider, and more often wider."], "structure": {"cell": {"a": 4.93, "b": 5.406, "c": 10.592, "alpha": 101.01, "beta": 102.39, "gamma": 98.56}, "sites": [["Mg", "2i", 0.012, 0.2896, 0.084], ["Mg", "2i", 0.074, 0.2869, 0.5832], ["V", "2i", 0.3575, 0.2906, 0.8634], ["V", "2i", 0.4621, 0.1523, 0.3598], ["O", "2i", 0.1323, 0.4598, 0.7862], ["O", "2i", 0.1925, 0.0783, 0.9329], ["O", "2i", 0.2094, 0.0543, 0.4378], ["O", "2i", 0.2642, 0.6148, 0.5402], ["O", "2i", 0.2929, 0.5812, 0.0448], ["O", "2i", 0.3172, 0.2636, 0.2344], ["O", "2i", 0.3982, 0.1195, 0.7095]], "relaxed_in": "r²SCAN", "starting_structure": "a measured one from the Crystallography Open Database"}, "values": {"electronic_permittivity": 3.55, "refractive_index": 1.89, "principal_refractive_indices": [1.831, 1.863, 1.959], "birefringence": 0.128, "reflectance_below_the_gap": 0.094, "electronic_polarisability_Å3_per_formula_unit": 14.6, "electronic_permittivity_tensor": [[3.44, 0.04, -0.05], [0.04, 3.41, 0.1], [-0.05, 0.1, 3.81]], "born_charges_e": [{"site": "Mg1", "mean": 2.57, "tensor": [[2.95, 0.04, -0.13], [0.02, 2.5, -0.16], [0.31, -0.26, 2.26]]}, {"site": "Mg2", "mean": 2.44, "tensor": [[2.52, 0.29, 0.29], [0.47, 2.22, -0.32], [0.18, -0.03, 2.58]]}, {"site": "V1", "mean": 4.51, "tensor": [[3.72, 0.03, -0.45], [-0.1, 3.98, 1.03], [-0.18, 0.26, 5.84]]}, {"site": "V2", "mean": 4.13, "tensor": [[3.81, -0.05, -0.16], [-0.15, 4.05, -0.03], [-0.72, 0.48, 4.52]]}, {"site": "O1", "mean": -1.84, "tensor": [[-1.77, 0.91, -0.53], [0.97, -1.86, 0.34], [-0.47, 0.51, -1.89]]}, {"site": "O2", "mean": -1.84, "tensor": [[-1.55, -1.05, 0.66], [-0.91, -2.43, 0.64], [0.74, 0.63, -1.54]]}, {"site": "O3", "mean": -2.0, "tensor": [[-2.54, -0.85, 0.9], [-0.8, -1.55, 0.48], [1.13, 0.59, -1.92]]}, {"site": "O4", "mean": -1.9, "tensor": [[-1.8, -0.69, -0.81], [-0.82, -1.97, -0.68], [-0.99, -0.83, -1.92]]}, {"site": "O5", "mean": -2.07, "tensor": [[-2.43, -0.32, -0.58], [-0.52, -1.38, -0.82], [-0.96, -0.76, -2.4]]}, {"site": "O6", "mean": -1.61, "tensor": [[-1.07, 0.43, -0.63], [0.48, -1.51, 1.04], [-0.61, 0.94, -2.23]]}, {"site": "O7", "mean": -2.39, "tensor": [[-1.84, 1.26, 1.45], [1.36, -2.03, -1.53], [1.58, -1.54, -3.3]]}]}, "ground_state": {"method": "r²SCAN", "program": "dft", "energy_above_hull_meV_per_atom": 9, "magnetic_order": "none"}, "notes_on_the_results": {"notes": ["The remaining notes are on the crystal's structure and ground state.", "The crystal lies 9 meV per atom above another structure of this formula, a measured one (COD 9009746) in space group P2_1/c."]}, "run_times": {"this_property": ["HSE06 single point (22 atoms, 12 k-points): 63 s on 16 vCPUs (AMD EPYC).", "HSE06 DFPT permittivity and Born charges with their ground state (22 atoms, 12 k-points): 2.8 min on 16 vCPUs (AMD EPYC).", "Together these used 62 vCPU-minutes."]}}